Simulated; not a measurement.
{"formula": "CuAg5", "space_group": "Cm", "property": "relaxed structure and formation energy", "method": {"name": "r²SCAN", "program": "dft", "known_error": "On alloys and other crystals with few anions or none in our tests, it missed measured formation enthalpies by 0.05 eV per atom and volumes by 1.5% on average. Its competing phases and elements may have used any of our builds. Put on one zero, their energies agreed within 0.13 meV per atom in nine of ten, but about one magnetic run in fifty ended in another state."}, "notes": ["A learned potential took the relaxation's first steps, and DFT finished it. No distortion of lower symmetry was looked for, except any that an order of spins or orbitals brings, so the crystal may be unstable against one.", "The hull is built from a list of measured and predicted phases of these elements, in the same method. Most of those were relaxed by a learned potential and then loosely by DFT, which in a few left the potential's cell as it was.", "In our tests the cohesive energies of 22 transition metals missed by 0.4 eV per atom on average, and a compound carries its elements' errors in proportion.", "The states at the Fermi level are averaged over about 0.1 eV.", "A label such as Ag1 counts that element's sites, in the structure's order.", "The formation energy is relative to fcc Cu and fcc Ag."], "caution": "Some of these results are doubtful; see the notes after them.", "values": {"formation_energy_eV_per_atom": 0.066, "energy_above_hull_meV_per_atom": 66, "cohesive_energy_eV_per_atom": 2.97, "band_gap_eV": 0.0, "states_at_fermi_level_per_eV_per_atom": 0.26, "unenhanced_sommerfeld_coefficient_mJ_per_K2_per_mol_of_atoms": 0.61, "density_g_per_cm3": 10.16, "volume_Å3_per_atom": 16.42, "magnetic_order": "none", "dimensions_of_bonding": 3, "is_polar": true, "nearest_neighbours_Å": {"Cu–Ag": 2.74, "Ag–Ag": 2.79}, "neighbours": {"Cu": "10 Ag at 2.74 to 2.98 Å and 2 Cu at 2.87 Å [anticuboctahedron]", "Ag1": "11 Ag at 2.81 to 2.94 Å and 1 Cu at 2.88 Å [anticuboctahedron]", "Ag2": "2 Cu at 2.74 Å and 10 Ag at 2.84 to 3.10 Å [anticuboctahedron]", "Ag3": "2 Cu at 2.74 Å and 10 Ag at 2.83 to 3.10 Å [anticuboctahedron]", "Ag4": "10 Ag at 2.79 to 2.94 Å and 2 Cu at 2.82 Å [anticuboctahedron]", "Ag5": "3 Cu (2 at 2.76 and 1 at 2.98 Å) and 9 Ag at 2.79 to 2.87 Å [anticuboctahedron]"}, "lowest_mixture_of_other_formulas": [{"formula": "Ag", "share_of_atoms": 0.833}, {"formula": "Cu", "share_of_atoms": 0.167}], "energy_above_that_mixture_meV_per_atom": 66}, "structure": {"cell": {"a": 10.554, "b": 2.875, "c": 6.765, "beta": 106.24}, "sites": [["Cu", "2a", 0, 0, 0], ["Ag", "2a", 0.0496, 0, 0.6024], ["Ag", "2a", 0.3379, 0, 0.6833], ["Ag", "2a", 0.3903, 0, 0.2555], ["Ag", "2a", 0.6677, 0, 0.3289], ["Ag", "2a", 0.7087, 0, 0.9384]], "relaxed_in": "r²SCAN", "before_relaxation": {"source": "a calculated one from the Alexandria database", "space_group": "Cm", "cell": {"a": 10.712, "b": 2.899, "c": 6.887, "beta": 106.43}, "sites": [["Cu", "2a", 0, 0, 0], ["Ag", "2a", 0.0489, 0, 0.5996], ["Ag", "2a", 0.3377, 0, 0.683], ["Ag", "2a", 0.3896, 0, 0.2534], ["Ag", "2a", 0.6682, 0, 0.3283], ["Ag", "2a", 0.7079, 0, 0.9364]]}}, "notes_on_the_results": {"notes": ["Another structure of this formula, one from OQMD in space group P4/mmm, lies 22 meV per atom below the crystal. That structure has a formation energy of 0.044 eV per atom and 16.3 Å³ per atom, and is listed with 6 atoms in its primitive cell. On its own mesh of k-points, that structure's gap is zero in r²SCAN.", "No lower state came from starting with parallel spins."]}, "run_times": {"relaxation_and_ground_state": ["The learned potential PET-MAD, first guess at the structure, which DFT may not use (6 atoms): 10 s on 4 vCPUs (AMD EPYC).", "r²SCAN single point, 5 runs (6 atoms): from 13 s (120 k-points, spin-polarised) to 54 s (972 k-points) on 4 vCPUs (Intel Xeon), summing to 2.5 min.", "r²SCAN relaxation, 2 runs (6 atoms): 14 s (480 k-points, 7 steps) and 24 s (972 k-points, 5 steps) on 16 vCPUs (Intel Xeon).", "r²SCAN single point with band energies (6 atoms, 480 k-points, bands at 614 k-points): 18 s on 16 vCPUs (Intel Xeon).", "Together these used 26 vCPU-minutes."]}}